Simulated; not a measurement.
{"formula": "LaNiO2", "space_group": "P4/mmm", "property": "the elastic constants, and the bulk, shear and Young's moduli", "method": {"name": "small strains, starting from the crystal as relaxed in BEEF-vdW", "program": "VASP 6.6.1", "run_in": "BEEF-vdW", "as_run": ["VASP strained the relaxed crystal, in BEEF-vdW."], "in_general": "The cell is strained slightly along each independent direction, its atoms are relaxed, and the elastic constants are read from the stresses, in the ground state's own method and magnetic order. The moduli are Hill's means for a dense polycrystal at 0 K. They say how a perfect crystal gives at first, and nothing of when it yields or breaks. Our DFT code, VASP or ABINIT gives the forces and stresses, and our own scripts fit the constants to them. Outside our DFT code they also relax the atoms, and they correct VASP's stress for its cutoff.", "caveats": ["The ground state's runs didn't search the filling of the open d or f shell, so a state of lower energy, perhaps with a gap, may have been missed."]}, "notes": ["VASP strained the relaxed crystal, in BEEF-vdW."], "values": {"bulk_modulus_in_GPa": 139, "shear_modulus_in_GPa": 59, "Young's_modulus_in_GPa": 155}, "structure": {"cell": {"a": 4.003, "c": 3.385}, "sites": [["La", "1a", 0, 0, 0], ["Ni", "1d", 0.5, 0.5, 0.5], ["O", "2e", 0, 0.5, 0.5]], "relaxed_in": "BEEF-vdW", "starting_structure": "a calculated one from the Materials Project"}, "notes_on_the_results": {"notes": ["Elastic constants in GPa (atoms relaxed under strains of about 2%, x along a and y in the plane of a and b): C₁₁ = 269, C₁₂ = 123, C₁₃ = 61.7, C₃₃ = 235, C₄₄ = 35.2, C₆₆ = 76.4.", "A polycrystal, by Hill's mean: bulk modulus 139 GPa, shear modulus 58.9 GPa, Young's modulus 155 GPa, Poisson's ratio 0.31."]}, "run_times": {"this_calculation": ["The learned potential PET-OMat, finite-difference Hessian to precondition DFT's relaxation, 5 runs (8 atoms): 1 s each on 4 vCPUs (AMD EPYC), summing to 5 s.", "VASP, BEEF-vdW relaxation in a fixed cell for the elastic constants, 5 runs (8 atoms, 13×13×13 k-mesh, spin-polarised, 1 step): 14 to 91 min each on 16 vCPUs (AMD EPYC), summing to 3.9 h.", "Together these used 62 vCPU-hours."]}}